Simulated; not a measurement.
{"formula": "FePtCu", "space_group": "P2_1/m", "property": "magnetic moments under pressure", "method": {"name": "r²SCAN, from cells of slightly less and more volume with the shape and atoms relaxed, at 0 K", "program": "dft", "known_error": "In our tests of r²SCAN on three strongly magnetic metals, the net moment's fall with pressure was within 12% of the measured one in two of them, but three times too small in YFe₂, and in 29 crystals whose d ln m/d ln V was 1 or more, another meta-GGA found no magnetic order in half, and typically differed by a factor of two in the rest."}, "notes": ["The values leave out spin–orbit coupling.", "The remaining notes are on the crystal's structure and ground state.", "r²SCAN puts the magnetic metals Cr, Fe and Co too low in energy beside many of their compounds, so one that has been made can seem unstable, most of all where that element is among its competing phases.", "r²SCAN can give a metal moments that are too large, or that the real one lacks, and can choose the wrong order."], "structure": {"cell": {"a": 4.546, "b": 4.373, "c": 4.56, "beta": 119.23}, "sites": [["Fe", "2e", 0.1897, 0.25, 0.0218], ["Pt", "2e", 0.5135, 0.25, 0.6889], ["Cu", "2e", 0.8527, 0.25, 0.3514]], "relaxed_in": "r²SCAN", "starting_structure": "a calculated one from the Alexandria database"}, "values": {"log_moment_slope_with_log_volume": 0.47, "hydrostatic_bulk_modulus_GPa": 185}, "ground_state": {"method": "r²SCAN", "program": "dft", "energy_above_hull_meV_per_atom": 57, "magnetic_order": "ferromagnetic"}, "notes_on_the_results": {"notes": ["With 2% less and more volume (steps of 0.02 in ln V), and the shape and atoms relaxed, in the same magnetic order, the pressure changes by +3.91 and −3.50 GPa, which is a bulk modulus of 185 GPa. Each 1% of volume changes a by 0.24%, b by 0.40% and c by 0.35%, and the angles too.", "The integral of the spin density's size, which is 1.30 μB per atom, changes by −0.93% when squeezed and by +0.97% when stretched, so d ln m/d ln V is 0.47. The net moment changes by −0.031 and +0.034 μB per formula unit."]}, "run_times": {"this_property": ["r²SCAN relaxation in a fixed cell, 9 runs (6 atoms, 1,152 k-points, spin-polarised): from 21 s to 99 s (both of those: 4 steps) on 16 vCPUs, summing to 7.2 min."]}}